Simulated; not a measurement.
{"formula": "C6H4ClN3O4", "space_group": "P2_1", "property": "spontaneous polarisation and its reversal", "method": {"name": "r²SCAN+rVV10, with a search for a non-polar structure from which the Berry phase could be followed, at 0 K", "program": "The DFT code, with our own scripts for that search", "known_error": "In our tests on eight crystals a second program repeated the reference's energy within about 4 meV per atom, but those references all had sound paths to their crystals, and lay less than 200 meV per atom above them."}, "notes": ["The reference was relaxed with its symmetry held, and is given with its own axes, origin and order of sites.", "The search went on to far references, which take a large shear, or a shift of over 1.2 Å for some atom or 0.56 Å as a root mean square.", "References were sought only in the crystal's primitive cell. An antipolar order that needs a larger cell wasn't tried, and could lie far lower, even below the crystal.", "The remaining notes are on the crystal's structure and ground state.", "In a crystal of molecules, the gap in r²SCAN+rVV10 was typically 35 to 45% narrower than by G₀W₀ in our tests."], "caution": "Some of these results are doubtful; see the notes after them.", "structure": {"cell": {"a": 8.058, "b": 3.587, "c": 13.281, "beta": 86.66}, "sites": [["C", "2a", 0.0263, -0.0463, 0.2806], ["C", "2a", 0.0575, 1, 0.1783], ["C", "2a", 0.1457, 0.0384, 0.3499], ["C", "2a", 0.2104, 0.1403, 0.1431], ["C", "2a", 0.2946, 0.185, 0.3147], ["C", "2a", 0.3352, 0.2507, 0.2096], ["H", "2a", 0.0341, 0.423, 0.8743], ["H", "2a", 0.1193, -0.0056, 0.4298], ["H", "2a", 0.4362, 0.9637, 0.7674], ["H", "2a", 0.4911, 0.9582, 0.8925], ["O", "2a", 0.1454, 0.9945, 0.9817], ["O", "2a", 0.1478, 0.1943, 0.5954], ["O", "2a", 0.2417, 0.279, 0.7437], ["O", "2a", 0.3621, 0.3379, 0.0006], ["N", "2a", 0.1314, 0.3001, 0.6834], ["N", "2a", 0.2401, 0.159, 0.0353], ["N", "2a", 0.4801, 0.4017, 0.1809], ["Cl", "2a", 0.4412, 0.3054, 0.398]], "relaxed_in": "r²SCAN+rVV10", "starting_structure": "a measured one from the Crystallography Open Database"}, "values": {"spontaneous_polarisation_μC_per_cm2": null, "switching_barrier_upper_bound_meV_per_atom": null, "polar_well_depth_upper_bound_meV_per_atom": null, "ideal_switching_field_upper_bound_MV_per_cm": null, "reference_energy_above_the_crystal_meV_per_atom": 261, "reference_structure": {"space_group": "P2_1/m", "cell": {"a": 8.314, "b": 2.665, "c": 13.241, "beta": 93.81}, "sites": [["C", "2e", 0.0335, 0.25, 0.214], ["C", "2e", 0.0773, 0.25, 0.3239], ["C", "2e", 0.1668, 0.25, 0.1469], ["C", "2e", 0.6772, 0.25, 0.7154], ["C", "2e", 0.7283, 0.25, 0.8281], ["C", "2e", 0.8202, 0.25, 0.6496], ["H", "2e", 0.1274, 0.25, 0.0665], ["H", "2e", 0.4378, 0.25, 0.7357], ["H", "2e", 0.4905, 0.25, 0.6095], ["H", "2e", 0.97, 0.25, 0.3664], ["O", "2e", 0.1374, 0.25, 0.5111], ["O", "2e", 0.6311, 0.25, 0.5052], ["O", "2e", 0.7666, 0.25, 0.241], ["O", "2e", 0.839, 0.25, 0.0851], ["N", "2e", 0.5256, 0.25, 0.6848], ["N", "2e", 0.7727, 0.25, 0.5337], ["N", "2e", 0.8727, 0.25, 0.178], ["Cl", "2e", 0.5583, 0.25, 0.8997]]}}, "ground_state": {"method": "r²SCAN+rVV10", "program": "dft", "energy_above_hull_meV_per_atom": 546, "magnetic_order": "none"}, "notes_on_the_results": {"notes": ["No polarisation or barrier is given. The reference is a non-polar structure halfway to the reversed crystal, but it has no gap, or one under 0.15 eV, in r²SCAN+rVV10 (whose gaps are usually too narrow). Each atom is taken straight to a nearby place of its kind in the reversed copy, so routes on which a group turns far, and most on which layers slide, aren't tried.", "Another reference, in space group P2_1/m, lies 286 meV per atom above the crystal. It gives no polarisation, since it has no gap, or one under 0.15 eV, in r²SCAN+rVV10 (whose gaps are usually too narrow).", "With no path to it, a reference this high says little of how firmly the crystal is polar, and no depth is given for the polar well.", "A far one, in space group P2_1/m, lies 123 meV per atom above the crystal. It gives no polarisation, since the electrons' state and its Berry phase couldn't be followed smoothly to it.", "The remaining notes are on the crystal's structure and ground state.", "The crystal's relaxation moved far from the starting structure."]}, "run_times": {"this_property": ["r²SCAN+rVV10 relaxation, 15 runs (36 atoms): from 7 s (60 k-points, 2 steps) to 69 s (140 k-points, 11 steps) on 16 vCPUs, summing to 8.4 min.", "r²SCAN+rVV10 relaxation, unconverged (36 atoms, 30 k-points, 30 steps): 98 s on 16 vCPUs (Intel Xeon).", "r²SCAN+rVV10 single point with band energies, 2 runs (36 atoms, 72 k-points): 12 s (bands at 135 k-points) and 32 s (bands at 31 k-points) on 16 vCPUs.", "r²SCAN+rVV10 single point with Berry-phase polarisation, 22 runs (36 atoms, 132 k-points): 10 to 38 s each on 16 vCPUs, summing to 8.6 min.", "Together these used 5.2 vCPU-hours."]}}